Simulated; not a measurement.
{"formula": "K3Na2AuP2", "space_group": "P6_3/mmc", "property": "Bader charges", "method": {"name": "r²SCAN+rVV10, with Bader's analysis of the density", "program": "our DFT code", "known_error": "In our tests on over 100 crystals, our DFT code's and VASP's mean charges of an element differed by 0.01 e in the median, and by about 0.3 e at most, in perchlorates, where our DFT code's match a calculation with all the electrons."}, "notes": ["A Bader charge is not an oxidation state: in a salt it's usually smaller, and in an alloy it also counts how the atoms share the space.", "Our own script averages the atoms' charges, and gives any maximum of the density on a bond between two like atoms of a non-metal or metalloid to those atoms.", "The values leave out spin–orbit coupling."], "caution": "The crystal's structure or ground state is in some doubt; see the notes after the results.", "values": {"mean_charges_e": {"K": 0.73, "Na": 0.79, "Au": -0.73, "P": -1.52}, "mean_basin_volumes_Å3": {"K": 23.3, "Na": 12.5, "Au": 36.0, "P": 47.6}}, "structure": {"cell": {"a": 5.271, "c": 18.795}, "sites": [["K", "2c", "1/3", "2/3", 0.25], ["K", "4f", "1/3", "2/3", 0.0497], ["Na", "4e", 0, 0, 0.1445], ["Au", "2d", "1/3", "2/3", 0.75], ["P", "4f", "1/3", "2/3", 0.6237]], "relaxed_in": "r²SCAN+rVV10", "starting_structure": "a calculated one, made by putting other elements into a structure from the Materials Project or the Crystallography Open Database and relaxing it with the learned potential PET-OMat"}, "ground_state": {"method": "r²SCAN+rVV10", "program": "our DFT code", "energy_above_hull_meV_per_atom": 18, "magnetic_order": "none"}, "notes_on_the_results": {"notes": ["The remaining notes are on the crystal's structure and ground state.", "At its size, the gap in r²SCAN+rVV10 is typically 20 to 40% too narrow, by our tests, and can be under half the real one."]}, "run_times": {"this_property": ["Our DFT code, r²SCAN+rVV10 single point with Bader charges (16 atoms, 98 k-points): 73 s on 4 vCPUs (Intel Xeon)."]}}